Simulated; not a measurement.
{"formula": "Rh3Pd2Ga3", "space_group": "Immm", "property": "plasma frequency and Fermi velocity", "method": {"name": "r²SCAN", "program": "The DFT code and BoltzTraP2 26.3.1", "known_error": "In our tests on 28 metals, its plasma frequencies missed the measured ones by 13% in the median and were mostly too high, most of all in the magnets Fe and FeSn, at 1.7 and 2.6 times the measured."}, "notes": ["BoltzTraP2 interpolated the bands from 312 irreducible k-points. The sums over the Fermi surface are at 300 K, without spin–orbit coupling. The plasma frequency is Drude's, unscreened. All electrons are taken to have one mean free path λ, which isn't calculated. Correlations that make electrons heavier are left out."], "values": {"plasma_frequency_eV": 3.76, "rms_fermi_velocity_1e5_m_per_s": 3.31, "resistivity_times_mean_free_path_1e-16_ohm_m2": 14.0, "lowest_plasma_frequency_eV": 3.08, "highest_plasma_frequency_eV": 4.41, "resistivity_times_mean_free_path_along_best_axis_1e-16_ohm_m2": 9.91, "resistivity_times_mean_free_path_along_worst_axis_1e-16_ohm_m2": 18.3}, "structure": {"cell": {"a": 2.993, "b": 4.318, "c": 17.304}, "sites": [["Rh", "2a", 0, 0, 0], ["Rh", "4j", 0.5, 0, 0.3816], ["Pd", "4i", 0, 0, 0.2362], ["Ga", "2c", 0.5, 0.5, 0], ["Ga", "4j", 0.5, 0, 0.1222]], "relaxed_in": "r²SCAN", "starting_structure": "a calculated one from the Alexandria database"}, "ground_state": {"method": "r²SCAN", "program": "dft", "energy_above_hull_meV_per_atom": 44, "magnetic_order": "none"}, "notes_on_the_results": {"notes": ["The plasma frequency is 4.41 eV along a, 3.68 along c and 3.08 along b, with a root mean square of 3.76. On their own k-mesh, these sums have 0.69 states per eV and atom at the Fermi level.", "The resistivity times λ is 9.91 × 10⁻¹⁶ Ω m² along a, 17.2 along b and 18.3 along c, with a harmonic mean of 14.0."]}, "run_times": {"this_property": ["r²SCAN single point with band energies (8 atoms, 405 k-points, bands at 120 k-points): 22 s on 4 vCPUs (AMD EPYC).", "r²SCAN single point with band energies, 2 runs (8 atoms, 405 k-points): 11 s (bands at 312 k-points) and 12 s (bands at 320 k-points) on 16 vCPUs (AMD EPYC).", "BoltzTraP2, band interpolation and Boltzmann transport, 2 runs (8 atoms, 6 bands): 8 s (120 irreducible k-points) and 10 s (312 irreducible k-points) on 4 vCPUs (AMD EPYC).", "Together these used 8.8 vCPU-minutes."]}}